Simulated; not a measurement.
{"formula": "NaCd4As3", "space_group": "R-3m", "property": "relaxed structure and formation energy", "method": {"name": "r²SCAN", "program": "dft", "known_error": "On compounds other than oxides and halides in our tests, it missed measured formation enthalpies by 0.06 eV per atom and volumes by 1.6% on average. Its competing phases and elements may have used any of our builds. Put on one zero, their energies agreed within 0.13 meV per atom in nine of ten, but about one magnetic run in fifty ended in another state."}, "notes": ["A learned potential took the relaxation's first steps, and DFT finished it. No distortion of lower symmetry was looked for, except any that an order of spins or orbitals brings, so the crystal may be unstable against one.", "The hull is built from a list of measured and predicted phases of these elements, in the same method. Most of those were relaxed by a learned potential and then loosely by DFT, which in a few left the potential's cell as it was.", "A label such as Cd1 counts that element's sites, in the structure's order.", "The formation energy is relative to bcc Na, hcp Cd and black As (not its usual form)."], "caution": "Some of these results are doubtful; see the notes after them.", "values": {"formation_energy_eV_per_atom": -0.313, "energy_above_hull_meV_per_atom": 0, "cohesive_energy_eV_per_atom": 2.06, "band_gap_eV": 0.0, "states_at_fermi_level_per_eV_per_atom": 0.005, "unenhanced_sommerfeld_coefficient_mJ_per_K2_per_mol_of_atoms": 0.011, "density_g_per_cm3": 5.9, "volume_Å3_per_atom": 24.56, "magnetic_order": "none", "dimensions_of_bonding": 3, "is_polar": false, "nearest_neighbours_Å": {"Cd–As": 2.65, "Na–As": 3.17}, "neighbours": {"Na": "6 As at 3.17 Å [NaAs₆ octahedron]", "Cd1": "4 As (1 at 2.67 and 3 at 2.83 Å) and 3 Cd at 3.32 Å [CdAs₄ tetrahedron, angles 104 to 114°]", "Cd2": "4 As (3 at 2.65 and 1 at 3.26 Å) and 3 Cd at 3.32 Å [CdAs₄ tetrahedron, uneven bonds, angles 103 to 115°]", "As1": "8 Cd (6 at 2.83 and 2 at 3.26 Å)", "As2": "4 Cd (3 at 2.65 and 1 at 2.67 Å) and 3 Na at 3.17 Å"}, "shortest_distances_of_other_pairs_Å": {"Na–Cd": 3.53}, "lowest_mixture_of_other_formulas": [{"formula": "Cd3As2", "space_group": "I4_1/acd", "share_of_atoms": 0.625, "formation_energy_eV_per_atom": -0.182, "structure_is_from": "the Materials Project"}, {"formula": "NaCdAs", "space_group": "Pnma", "share_of_atoms": 0.375, "formation_energy_eV_per_atom": -0.508, "structure_is_from": "the Materials Project"}], "energy_above_that_mixture_meV_per_atom": -9}, "measured": ["Measured at 200 K: a = 4.455 Å and c = 33.681 Å (He et al., Inorganic Chemistry, 2011; COD 4326071). The relaxed volume is 1.8% larger. In the measured cell, the relaxed fractional coordinates put every atom within 0.01 Å of its measured place.", "Measured: volume 24.12 Å³/atom (200 K, diffraction)."], "structure": {"cell": {"a": 4.474, "c": 34.004}, "sites": [["Na", "3a", 0, 0, 0], ["Cd", "6c", 0, 0, 0.2009], ["Cd", "6c", 0, 0, 0.4043], ["As", "3b", 0, 0, 0.5], ["As", "6c", 0, 0, 0.2795]], "relaxed_in": "r²SCAN", "before_relaxation": {"source": "a measured one from the Crystallography Open Database", "space_group": "R-3m", "cell": {"a": 4.455, "c": 33.681}, "sites": [["Na", "3a", 0, 0, 0], ["Cd", "6c", 0, 0, 0.2009], ["Cd", "6c", 0, 0, 0.4043], ["As", "3b", 0, 0, 0.5], ["As", "6c", 0, 0, 0.2795]]}}, "notes_on_the_results": {"notes": ["The states at the Fermi level are averaged over about 0.1 eV. The mesh of k-points doesn't resolve so few, so they and the Sommerfeld coefficient are only rough.", "Through its 6 As, Na shares edges with 6 Na and 6 Cd, and corners with 12 Cd. Through its 4 As, Cd1 shares edges with 6 Cd, and corners with 3 Na and 12 Cd (Cd–As–Cd 104 to 180°). Through its 4 As, Cd2 shares edges with 3 Na and 3 Cd, and corners with 3 Na and 10 Cd (Cd–As–Cd 114 to 180°).", "Learned potentials relaxed some other structures of this formula and put them higher, and DFT didn't calculate them. The nearest is in space group P4/mmm, and is estimated to lie about 85 meV per atom higher.", "The relaxed crystal is itself among the listed phases, one from the Materials Project, and the Materials Project or the COD lists a sample in its space group.", "No lower state came from starting with parallel spins.", "Any gap is under 0.05 eV, as the valence and conduction bands touch or nearly do.", "Its bands, in r²SCAN, touch or overlap only slightly, and that functional can close a real gap."]}, "run_times": {"relaxation_and_ground_state": ["r²SCAN single point, 5 runs (8 atoms): from 6 s (169 k-points, light settings) to 16 s (578 k-points) on 4 vCPUs (AMD EPYC), summing to 49 s.", "r²SCAN relaxation (8 atoms, 242 k-points, 4 steps): 6 s on 16 vCPUs (AMD EPYC).", "r²SCAN single point with band energies, 2 runs (8 atoms, 338 k-points): 9 s (bands at 150 k-points) and 17 s (bands at 507 k-points) on 16 vCPUs (AMD EPYC).", "r²SCAN single point with band energies (8 atoms, 338 k-points, bands at 4 k-points): 12 s on 4 vCPUs (AMD EPYC).", "Together these used 13 vCPU-minutes."]}}